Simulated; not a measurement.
{"formula": "MnV5O12", "space_group": "C2", "property": "effective masses", "method": {"name": "r²SCAN+U without spin–orbit coupling or phonons, as the bare bands' conductivity masses, averaged over each edge's carriers at 300 K", "program": "The DFT code and BoltzTraP2 26.3.1"}, "notes": ["A carrier's mass is the harmonic mean over directions.", "The distance to the next band is the least at one k-point, among the states within 0.1 eV of the edge.", "A density-of-states mass is that of one band with both spins which would hold as many carriers.", "The moments are held in their order, which a real crystal may have lost at 300 K. Another order, even of nearly the same energy, can halve or double a heavy mass.", "These masses can depend strongly on the U, and with the same U two codes differed by a quarter in one of our tests. Real carriers in such a crystal may hop as small polarons, which are left out.", "Coordinates of k are in the reciprocal axes of the conventional cell.", "The remaining notes are on the crystal's structure and ground state.", "In our tests on oxides, the gap in r²SCAN with a U missed measured ones by 0.5 eV on average, and was about as often too wide as too narrow.", "r²SCAN+U can choose the wrong magnetic order, or give one to a crystal that really has none."], "caution": "Some of these results are doubtful; see the notes after them.", "structure": {"cell": {"a": 10.031, "b": 9.048, "c": 5.798, "beta": 110.53}, "sites": [["Mn", "2a", 0, -0.0004, 0], ["V", "2b", 0, 0.8233, 0.5], ["V", "4c", 0.2002, 0.4991, 0.4878], ["V", "4c", 0.2039, 0.3204, 0.9957], ["O", "4c", 0.1157, 0.8369, 0.8742], ["O", "4c", 0.1185, 0.9878, 0.4044], ["O", "4c", 0.134, 0.4177, 0.1924], ["O", "4c", 0.1391, 0.671, 0.4728], ["O", "4c", 0.1432, 0.3972, 0.6974], ["O", "4c", 0.1539, 0.1462, 0.9825]], "relaxed_in": "r²SCAN+U (U = 1.7 eV on Mn and 1 eV on V)", "starting_structure": "a calculated one from the Alexandria database"}, "values": {"electron_mass_mₑ": 5.3, "electron_masses_by_direction_mₑ": {"at 11° from c": 2.8, "at 11° from the normal to the bc plane": 6.9, "along b": 14}, "electron_density_of_states_mass_mₑ": 4.2, "effective_density_of_conduction_states_at_300_K_per_cm3": 2.2e+20, "conduction_bottom_at": "near k = (0.54, 0, −0.45)", "distance_to_the_next_conduction_band_of_its_spin_eV": 0.0, "distance_to_the_conduction_bottom_of_the_other_spin_eV": 0.32, "hole_mass_mₑ": 2.5, "hole_masses_by_direction_mₑ": {"at 6° from a": 1.5, "along b": 2.0, "at 6° from the normal to the ab plane": 15}, "hole_density_of_states_mass_mₑ": 1.9, "effective_density_of_valence_states_at_300_K_per_cm3": 6.3e+19, "valence_top_at": "Γ", "distance_to_the_next_valence_band_of_its_spin_eV": 0.15, "distance_to_the_valence_top_of_the_other_spin_eV": 2.91}, "ground_state": {"method": "r²SCAN+U", "program": "dft", "energy_above_hull_meV_per_atom": 40, "magnetic_order": "ferromagnetic"}, "notes_on_the_results": {"notes": ["The gap of these bands, 0.35 eV, is well under HSE06's, 0.93, but HSE06 can overstate the gaps of such compounds, so either may be the nearer.", "The real crystal may be a metal, without these band edges."], "on_the_method": {"known_error": "We have no test on magnets or on bands as narrow as its electrons', whose masses depend strongly on the functional and the U, and whose real carriers often hop as small polarons."}}, "run_times": {"this_property": ["r²SCAN+U single point with band energies, 5 runs (18 atoms, 192 k-points, spin-polarised): from 39 s (bands at 66 k-points) to 88 s (bands at 320 k-points) on 16 vCPUs (AMD EPYC), summing to 5.1 min.", "BoltzTraP2, band interpolation and Boltzmann transport (18 atoms, 10 bands, 476 irreducible k-points): 9 s on 4 vCPUs (Intel Xeon).", "Together these used 83 vCPU-minutes."]}}